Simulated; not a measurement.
{"formula": "C13H15NO3", "space_group": "Cc", "property": "electric field gradients and quadrupole couplings", "method": {"name": "r²SCAN+rVV10", "program": "dft", "known_error": "In our tests on 74 crystals, 83 quadrupole couplings of various elements lay typically 10% from the measured ones, and within 25% four times in five, though small ones can be far off."}, "notes": ["The gradients are for atoms at rest. Vzz is the tensor's principal value of largest size. A coupling is the size of eQVzz/h, for the isotope's tabulated quadrupole moment Q (Stone, IAEA, INDC(NDS)-0833, 2021). A site's number counts its element's sites in the structure's order.", "Our tests had no ²H, and no ¹⁴N in a molecule. Where water or a CH₃, NH₃ or NH₄ group turns, a measured coupling is an average, and can be far smaller.", "The remaining notes are on the crystal's structure and ground state.", "In a crystal of molecules, the gap in r²SCAN+rVV10 was typically 35 to 45% narrower than by G₀W₀ in our tests."], "caution": "Some of these results are doubtful; see the notes after them.", "values": {"sites": {"C1": {"Vzz_1e21_V_per_m2": 4.78, "asymmetry": 0.13}, "C2": {"Vzz_1e21_V_per_m2": 1.87, "asymmetry": 0.43}, "C3": {"Vzz_1e21_V_per_m2": -3.56, "asymmetry": 0.09}, "C4": {"Vzz_1e21_V_per_m2": 3.08, "asymmetry": 0.18}, "C5": {"Vzz_1e21_V_per_m2": 1.86, "asymmetry": 0.22}, "C6": {"Vzz_1e21_V_per_m2": 2.42, "asymmetry": 0.02}, "C7": {"Vzz_1e21_V_per_m2": 3.02, "asymmetry": 0.31}, "C8": {"Vzz_1e21_V_per_m2": 3.31, "asymmetry": 0.36}, "C9": {"Vzz_1e21_V_per_m2": -1.13, "asymmetry": 0.75}, "C10": {"Vzz_1e21_V_per_m2": 3.85, "asymmetry": 0.67}, "C11": {"Vzz_1e21_V_per_m2": 3.78, "asymmetry": 0.7}, "C12": {"Vzz_1e21_V_per_m2": 0.96, "asymmetry": 0.85}, "C13": {"Vzz_1e21_V_per_m2": 0.93, "asymmetry": 0.81}, "H1": {"Vzz_1e21_V_per_m2": 2.65, "asymmetry": 0.09, "isotope": "2H", "quadrupole_coupling_size_MHz": 0.183, "highest_NQR_line_MHz": 0.141}, "H2": {"Vzz_1e21_V_per_m2": 2.91, "asymmetry": 0.06, "isotope": "2H", "quadrupole_coupling_size_MHz": 0.201, "highest_NQR_line_MHz": 0.154}, "H3": {"Vzz_1e21_V_per_m2": 2.82, "asymmetry": 0.09, "isotope": "2H", "quadrupole_coupling_size_MHz": 0.195, "highest_NQR_line_MHz": 0.15}, "H4": {"Vzz_1e21_V_per_m2": 2.72, "asymmetry": 0.07, "isotope": "2H", "quadrupole_coupling_size_MHz": 0.188, "highest_NQR_line_MHz": 0.144}, "H5": {"Vzz_1e21_V_per_m2": 2.71, "asymmetry": 0.07, "isotope": "2H", "quadrupole_coupling_size_MHz": 0.188, "highest_NQR_line_MHz": 0.144}, "H6": {"Vzz_1e21_V_per_m2": 2.81, "asymmetry": 0.08, "isotope": "2H", "quadrupole_coupling_size_MHz": 0.194, "highest_NQR_line_MHz": 0.149}, "H7": {"Vzz_1e21_V_per_m2": 2.65, "asymmetry": 0.03, "isotope": "2H", "quadrupole_coupling_size_MHz": 0.183, "highest_NQR_line_MHz": 0.139}, "H8": {"Vzz_1e21_V_per_m2": 2.65, "asymmetry": 0.04, "isotope": "2H", "quadrupole_coupling_size_MHz": 0.183, "highest_NQR_line_MHz": 0.139}, "H9": {"Vzz_1e21_V_per_m2": 2.68, "asymmetry": 0.02, "isotope": "2H", "quadrupole_coupling_size_MHz": 0.185, "highest_NQR_line_MHz": 0.14}, "H10": {"Vzz_1e21_V_per_m2": 2.76, "asymmetry": 0.03, "isotope": "2H", "quadrupole_coupling_size_MHz": 0.191, "highest_NQR_line_MHz": 0.145}, "H11": {"Vzz_1e21_V_per_m2": 2.75, "asymmetry": 0.03, "isotope": "2H", "quadrupole_coupling_size_MHz": 0.19, "highest_NQR_line_MHz": 0.144}, "H12": {"Vzz_1e21_V_per_m2": 2.65, "asymmetry": 0.1, "isotope": "2H", "quadrupole_coupling_size_MHz": 0.183, "highest_NQR_line_MHz": 0.142}, "H13": {"Vzz_1e21_V_per_m2": 2.75, "asymmetry": 0.03, "isotope": "2H", "quadrupole_coupling_size_MHz": 0.19, "highest_NQR_line_MHz": 0.144}, "H14": {"Vzz_1e21_V_per_m2": 2.74, "asymmetry": 0.1, "isotope": "2H", "quadrupole_coupling_size_MHz": 0.189, "highest_NQR_line_MHz": 0.146}, "H15": {"Vzz_1e21_V_per_m2": 2.91, "asymmetry": 0.07, "isotope": "2H", "quadrupole_coupling_size_MHz": 0.201, "highest_NQR_line_MHz": 0.154}, "O1": {"Vzz_1e21_V_per_m2": 17.2, "asymmetry": 0.71, "isotope": "17O", "quadrupole_coupling_size_MHz": 10.6, "highest_NQR_line_MHz": 2.95}, "O2": {"Vzz_1e21_V_per_m2": -14.9, "asymmetry": 0.07, "isotope": "17O", "quadrupole_coupling_size_MHz": 9.25, "highest_NQR_line_MHz": 2.77}, "O3": {"Vzz_1e21_V_per_m2": -15.1, "asymmetry": 0.01, "isotope": "17O", "quadrupole_coupling_size_MHz": 9.37, "highest_NQR_line_MHz": 2.81}, "N": {"Vzz_1e21_V_per_m2": -5.58, "asymmetry": 0.25, "Vzz_axis": "at 89° to its shortest bond (to C)", "isotope": "14N", "quadrupole_coupling_size_MHz": 2.76, "highest_NQR_line_MHz": 2.24}}}, "structure": {"cell": {"a": 12.489, "b": 12.255, "c": 7.328, "beta": 87.96}, "sites": [["C", "4a", 0, 0.0422, 0], ["C", "4a", 0.0328, 0.337, 0.0301], ["C", "4a", 0.0493, 0.2257, 0.0612], ["C", "4a", 0.087, 0.413, 0.1323], ["C", "4a", 0.1192, 0.1919, 0.1945], ["C", "4a", 0.1563, 0.3803, 0.2664], ["C", "4a", 0.1723, 0.2693, 0.2981], ["C", "4a", 0.1875, 0.2335, 0.6333], ["C", "4a", 0.2454, 0.2336, 0.4453], ["C", "4a", 0.2919, 0.1182, 0.8456], ["C", "4a", 0.3177, 0.3049, 0.8524], ["C", "4a", 0.3744, 0.1364, -0.012], ["C", "4a", 0.3907, 0.2599, -0.0059], ["H", "4a", 0.0801, 0.0097, 0.9684], ["H", "4a", 0.076, 0.4994, 0.1063], ["H", "4a", 0.1346, 0.1061, 0.2173], ["H", "4a", 0.1285, 0.168, 0.6453], ["H", "4a", 0.1477, 0.3117, 0.6589], ["H", "4a", 0.1999, 0.4408, 0.3422], ["H", "4a", 0.2758, 0.1514, 0.4178], ["H", "4a", 0.3133, 0.2895, 0.4513], ["H", "4a", 0.3443, 0.1004, 0.1162], ["H", "4a", 0.3694, 0.2967, 0.1261], ["H", "4a", 0.4471, 0.0925, 0.945], ["H", "4a", 0.4403, 0.4976, 0.4186], ["H", "4a", 0.4726, 0.2843, 0.9573], ["H", "4a", 0.4785, 0.4702, 0.644], ["H", "4a", 0.4787, 0.1382, 0.4252], ["O", "4a", -0.0049, 0.1556, 0.9548], ["O", "4a", 0.2553, 0.0318, 0.795], ["O", "4a", 0.3067, 0.3989, 0.805], ["N", "4a", 0.2627, 0.2184, 0.7774]], "relaxed_in": "r²SCAN+rVV10", "starting_structure": "a measured one from the Crystallography Open Database"}, "ground_state": {"method": "r²SCAN+rVV10", "program": "dft", "energy_above_hull_meV_per_atom": 159, "magnetic_order": "none"}, "notes_on_the_results": {"notes": ["By Löwdin's projections, N's p orbital along the axis of Vzz holds 1.51 electrons, and the two across it 1.20 each on average. These counts move charge from anions to cations, so they compare only between sites with like neighbours, and to about 0.03 electron. In our tests such counts followed large changes of a gradient, but not always those of about 10%.", "Where the asymmetry is near 1, Vzz's sign and axis say little.", "The remaining notes are on the crystal's structure and ground state.", "Its volume ends 7% smaller than in the measured structure from which it began. The calculation leaves out thermal and zero-point expansion."]}, "run_times": {"this_property": ["r²SCAN+rVV10 single point with electric field gradients (64 atoms, 75 k-points): 13 s on 16 vCPUs (AMD EPYC).", "r²SCAN+rVV10 single point (64 atoms, 75 k-points): 22 s on 16 vCPUs (AMD EPYC).", "Together these used 9.3 vCPU-minutes."]}}